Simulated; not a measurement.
{"film": "amorphous InGaZnO₄ of low density (4.75 g/cm³)", "defect": "an oxygen vacancy", "series": "Oxygen vacancies in amorphous InGaZnO₄ of low density (4.75 g/cm³), from site to site", "method": "Plane-wave PAW DFT in our DFT code, at the one k-point (¼, ¼, ¼) and at the film's own fixed lattice. r²SCAN found the structures, with the middle of a smooth cutoff at 330 eV in the searches and then at 540 eV. HSE06, DD-PBE0 and HISS are single points at those structures, at 510 eV. DD-PBE0 has 1/ε∞ = 0.337 of exact exchange, by the film's calculated ε∞, and HISS is a double range-separated hybrid. An even number of electrons was relaxed without spin, and then tested for a lower magnetic state in r²SCAN, but in the hybrids only at saddles with a narrow gap. \"HSE06, relaxed\" is no single point, but has each structure converged again in HSE06. At each charge DFT relaxed starting structures about the site, and for a full shell that stayed there a learned potential proposed more. The lowest form at the site was taken, which needn't be the lowest in the cell. Where hops were searched, it then settled, step by step, into any lower minimum that it reaches with its electrons kept, either over less than 0.2 eV or, if that minimum is no hop away, by a way no higher than its lowest hop. Values are for the settled form unless they say otherwise. A vacancy lies at that O site of the perfect film which is left over when all O are matched to those by the least movement, so it can move while trapped electrons stay on some of the same metals. An ionised one often settles at another site, and its main level then includes that move. Annealing, which wasn't done, would let an ionised one find lower sites and the glass close up further about it, and so raise its levels. A formation energy has the Fermi level at the conduction edge, counts O from ½O₂ and H from ½H₂ at rest, and has Kumagai and Oba's correction for a charge's images. A level (q/q′) is the Fermi level at which those charges tie. Levels are counted from the same method's conduction edge in the perfect cell, with its atoms at rest, so a negative one is in the gap and a positive one in the band. That edge is at Γ, from a 2×2×2 mesh. Electrons that spread over more than a quarter of the atoms are the band's, and give no value. Atoms' shares and charges, lengths and harmonic wavenumbers are r²SCAN's. A free energy adds the ideal gas and three modes for each atom that comes or goes, and no other change in the film's vibrations or edges. To see whether the glass itself had relaxed, each full shell's form was undone, with any missing O put back in the best of up to 25 holes. A form one hop away wasn't, and may include such a gain. It's the end of one of the lowest few hops, and others may end lower. In, Ga and Zn count as bonded to O within 2.65, 2.35 and 2.5 Å, and to H within 2.45, 2.2 and 2.25. A bond to O is broken or made if it passes that by 0.15 Å on both sides. Coordinates are in Å from the O, the vacant site, the H or the middle of two H.", "film's_making": "The film is modelled by 8 cubic, periodic and stoichiometric cells of 168 atoms, with no surface and no hydrogen of their own. A learned potential cooled each from a melt, at 10 K/ps from 1,900 to 700 K, in a swollen box that it then released, which left it less dense, with wider voids. r²SCAN relaxed the cells to zero pressure, though a cube keeps a shear stress of about 1 GPa, and aged them: it put a vacancy (neutral, and +2) or a proton at each O, or a hydride beside each metal atom, relaxed, undid that and relaxed again, and kept any form that was over 0.04 eV lower with no O–O or metal–metal bond. A wider search can still find lower ones. A sputtered or ALD film isn't made so, and its structure may differ.", "known_errors": "At 34 sites r²SCAN's search was repeated with twice the effort and another seed. Of their 60 forms, 49 kept their energy within 0.05 eV. Seven came out lower, by up to 0.4 eV (about 30% of r²SCAN's gap), and four higher, by up to 0.75. Forms in five compositions were relaxed again in cells eight times as large, in r²SCAN at the lower cutoff and with no new search. Some bare vacancies then gave their electrons to the band, and fell by 0.4 to 1.5 eV (30% of r²SCAN's gap or more), so the small cell can hold forms that a film wouldn't. They were all three neutral ones whose filled level lay within 0.3 eV of the conduction edge, three of 13 from there to 0.7, and seven of nine at +1 within 0.6, but none of 13 deeper forms. With electrons kept at the defect, 39 levels moved by 0.05 eV (root mean square; 4% of that gap), and 81 formation energies by 0.06, but 20 others, in which more than five atoms move over 0.5 Å, by 0.18 (15%). At the same structures, 16 r²SCAN levels differed in VASP by 0.04 eV, and 40 formation energies by 0.07 (root mean squares; 3 and 5% of the gap). From each method's conduction edge, 29 levels lay on average 0.57 eV higher in r²SCAN than in the RPA with G₀W₀'s edge, and 0.40 higher in HSE06 (19 and 14% of G₀W₀'s gap). DD-PBE0's and HISS's differed from the RPA's by 2 and 5% of it (root mean squares), though their gaps are 17% wider. Where the ionised vacancy barely stays at its site, how far it settles depends on the search. ", "lab_check": "We found no measured thermodynamic level or formation energy of this defect in an amorphous film, so those and their trends with composition are unchecked. In crystalline ZnO, each method makes the vacancy deep, with no stable +1 charge, as is observed. Its filled level's depth there was 32% (1.0 eV) less than its absorption peak's energy in HSE06, which misses our bar of 0.8 eV, and 9 to 11% less in DD-PBE0 and HISS. With no bar set, 53 neutral vacancies' filled levels in amorphous InGaZnO₄ were compared with the mean optical depths of states in two sorts of transistor, which were put down to vacancies only by comparison with DFT. On average HSE06's were 17 and 31% too shallow, DD-PBE0's 36 and 13% too deep, and HISS's within 15%. HSE06's gap of amorphous InGaZnO₄ is 21% under measured ones, and DD-PBE0's and HISS's are 8 to 9% over.", "cell": {"atoms": "In24 Ga24 Zn24 O96", "side_Å": 13.77, "film's_density_g/cm³": 4.75}, "site": "cell 5, site 116 (In3), an O that was chosen at random, apart from its cell's others", "that_O_in_the_perfect_film": {"its_metals_(and_how_many_O_each_has)": "In at 2.00 Å (5 O), In at 2.07 Å (6 O), In at 2.09 Å (5 O)", "Bader_charge_e": -1.29, "electron's_potential_energy_over_the_mean_at_O_eV": 0.32, "atoms_within_3.5_Å_xyz": "O 0.00 0.00 0.00; In -0.58 -0.81 1.73; In 1.06 -0.60 -1.67; In -0.37 2.01 -0.41; O 0.62 1.43 -2.25; O -2.43 -1.39 0.58; O -0.17 2.51 1.66; Zn -3.04 0.39 -0.16; O -0.52 -2.23 -2.11; O 2.94 0.47 -0.97; O -0.04 -2.81 1.54; O -2.41 2.19 -0.69; O 2.01 -2.51 -0.90; Zn 0.33 -3.30 -0.48; Zn -2.35 -2.05 -1.31"}, "cell's_gap_eV": {"r²SCAN": 1.6, "HSE06": 2.72, "DD-PBE0": 4.27, "HISS": 3.61, "HSE06, relaxed": 2.77}, "calculated_static_permittivity_in_the_correction": 8.0, "charges": [{"charge": "+2", "starting_structures": "27, of which 6 went to another place or bonding", "has_settled_at_another_O_site": {"its_metals_(and_how_many_O_each_has)": "Zn at 2.00 Å (4 O), Zn at 2.02 Å (4 O), In at 2.13 Å (5 O), In at 2.25 Å (5 O)", "Bader_charge_e": -1.29, "electron's_potential_energy_over_the_mean_at_O_eV": 0.33}, "from_the_chosen_site_Å": 2.86, "film's_change": {"furthest_move": "O by 2.44 Å", "move_over_0.5_Å": "8 O, 2 In and 2 Zn", "bonds_broken": "4 In–O, 1 Ga–O and 2 Zn–O", "bonds_made": "5 In–O and 2 Zn–O"}, "atoms_within_3.5_Å_xyz": "Zn -0.29 1.77 -0.72; Zn 0.14 -0.79 -2.11; In -1.29 0.24 1.87; O 0.90 -2.03 -0.77; O 0.60 1.04 2.10; O 1.83 1.39 -0.76; O -1.82 1.68 0.48; O -0.70 0.85 -2.37; In 2.50 1.10 1.17; O -1.05 -1.84 2.31; O 3.09 -0.82 0.78; Zn 2.71 -1.63 -0.99; O -3.08 -1.31 -0.12; O -1.35 -2.28 -2.19", "formation_energy_eV": {"r²SCAN": 3.13, "HSE06": 3.43, "DD-PBE0": 4.81, "HISS": 4.36}, "of_which_the_images'_correction_in_r²SCAN_eV": 0.5, "a_lower_form_one_hop_away": {"hop": "the vacancy moves", "barrier_in_r²SCAN_eV": 1.35, "formation_energy_eV": {"r²SCAN": 3.01, "HSE06": 3.19, "DD-PBE0": 4.43, "HISS": 3.95, "HSE06, relaxed": 3.23}}, "formation_energy_at_the_chosen_site,_before_it_settles_eV": {"r²SCAN": 4.54, "HSE06": 4.83, "DD-PBE0": 6.19, "HISS": 5.8, "HSE06, relaxed": 4.87}}, {"charge": "+1", "starting_structures": "4", "trapped_electrons": {"of_the_highest_filled_level": "In with 4 O has 23% (and gains 0.41 e), In with 4 O has 11% (and gains 0.25 e)", "closest_of_those_metals": "In–In at 3.17 Å, against 3.55 in the perfect film"}, "film's_change": {"furthest_move": "In by 0.57 Å", "move_over_0.5_Å": "1 In and 1 O", "bonds_broken": "1 In–O", "bonds_made": "1 In–O"}, "trapped_electrons'_Kohn–Sham_level_eV": {"r²SCAN": -1.18, "HSE06": -1.78, "DD-PBE0": -3.1, "HISS": -2.32, "HSE06, relaxed": -1.73}, "formation_energy_eV": {"r²SCAN": 3.82, "HSE06": 3.91, "DD-PBE0": 4.69, "HISS": 4.65, "HSE06, relaxed": 3.95}, "of_which_the_images'_correction_in_r²SCAN_eV": 0.16}, {"charge": "0", "starting_structures": "29", "trapped_electrons": {"of_the_highest_filled_level": "In with 4 O has 22% (and gains 0.71 e), In with 4 O has 9% (and gains 0.33 e)", "closest_of_those_metals": "In–In at 2.96 Å, against 3.55 in the perfect film"}, "film's_change": {"furthest_move": "In by 0.38 Å"}, "atoms_within_3.5_Å_xyz": "In -0.39 -0.63 1.48; In -0.40 1.83 -0.18; In 1.05 -0.69 -1.57; O 0.50 1.27 -2.04; O -2.36 -1.34 0.48; O 2.89 0.43 -0.90; O -0.12 2.50 1.80; O -0.53 -2.23 -2.10; Zn -3.10 0.40 -0.22; O -0.05 -2.73 1.52; O -2.39 2.20 -0.66; O 2.00 -2.54 -0.87; O -1.98 0.04 2.76; Zn 0.32 -3.36 -0.46; Zn -2.41 -2.04 -1.36", "trapped_electrons'_Kohn–Sham_level_eV": {"r²SCAN": -1.01, "HSE06": -1.61, "DD-PBE0": -2.89, "HISS": -2.09, "HSE06, relaxed": -1.63}, "formation_energy_eV": {"r²SCAN": 3.12, "HSE06": 2.92, "DD-PBE0": 3.08, "HISS": 3.34, "HSE06, relaxed": 2.92}}], "level_(+2/0)_from_the_conduction_edge_eV": {"r²SCAN": 0.0, "HSE06": -0.25, "DD-PBE0": -0.87, "HISS": -0.51}, "that_level_with_the_lower_forms_one_hop_away_eV": {"r²SCAN": 0.06, "HSE06": -0.13, "DD-PBE0": -0.68, "HISS": -0.3, "HSE06, relaxed": -0.16}, "stable_charge_at_the_conduction_edge,_before_any_hop": {"r²SCAN": "0", "HSE06": "0", "DD-PBE0": "0", "HISS": "0"}, "those_methods_agree_on_it": true, "levels_with_every_charge_at_the_chosen_site_eV": {"(+2/0)": {"r²SCAN": -0.71, "HSE06": -0.95, "DD-PBE0": -1.55, "HISS": -1.23, "HSE06, relaxed": -0.97}, "(+2/+1)": {"r²SCAN": -0.72, "HSE06": -0.91, "DD-PBE0": -1.5, "HISS": -1.15, "HSE06, relaxed": -0.92}, "(+1/0)": {"r²SCAN": -0.69, "HSE06": -0.99, "DD-PBE0": -1.61, "HISS": -1.31, "HSE06, relaxed": -1.03}}, "correlation_energy_U_there,_the_second_electron's_level_less_the_first's_eV": {"r²SCAN": 0.03, "HSE06": -0.08, "DD-PBE0": -0.12, "HISS": -0.15, "HSE06, relaxed": -0.11}, "notes": ["At charge +2, relaxing in HSE06 led to another structure, with a move of 0.6 Å, so that has no value.", "At charge +2, the film doesn't go back once the defect is undone, but in r²SCAN stays 0.45 eV over where it began.", "In r²SCAN, the other charge is the stable one after that hop."], "note_on_the_runs": "A run of rough relaxations has up to four, with the time of all and the steps of the longest.", "run_times": ["rough r²SCAN relaxations of a search, in our DFT code, 28 runs (167 to 168 atoms): 52 to 684 s each on 8 vCPUs (AMD EPYC).", "relaxations with a learned potential, and not DFT, 2 runs (167 atoms): 7 to 8 s each on one shared H100.", "r²SCAN relaxation and single point, in our DFT code, 6 runs (167 to 168 atoms): 246 to 1,133 s each on 8 vCPUs (AMD EPYC).", "single points in HSE06, DD-PBE0, HISS, with the search for lower states, in our DFT code, 5 runs (167 to 168 atoms): 41 to 176 s each on one H200.", "HSE06 relaxation and single point, in our DFT code, 5 runs (167 to 168 atoms): 25 to 68 s each on one H200.", "rough r²SCAN relaxations of a search, in our DFT code (167 atoms): 252 s on 4 vCPUs (Intel Xeon).", "the molecule O₂ in each method, in our DFT code (2 atoms): 75 s on one H200.", "r²SCAN force constants by finite differences, in our DFT code (168 atoms): 354 s on 8 vCPUs (AMD EPYC).", "single points in r²SCAN, HSE06, DD-PBE0, HISS, with the search for lower states, in our DFT code (168 atoms): 198 s on one H200.", "single points in HSE06, with the search for lower states, in our DFT code (168 atoms): 40 s on one H200."]}